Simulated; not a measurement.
{"formula": "Sr4CuRu3O12", "space_group": "I4/mmm", "property": "electric field gradients and quadrupole couplings", "method": {"name": "r²SCAN+U (U = 3 eV on Cu)", "program": "dft", "known_error": "In our tests on 74 crystals, none a known magnet or with a U, 83 quadrupole couplings lay typically 10% from the measured ones, but small ones can be far off, and in four salts with nearly degenerate d orbitals Fe's Mössbauer splittings were mostly 1.6 to 3 times too large."}, "notes": ["The gradients are for atoms at rest. Vzz is the tensor's principal value of largest size. A coupling is the size of eQVzz/h, for the isotope's tabulated quadrupole moment Q (Stone, IAEA, INDC(NDS)-0833, 2021). A site's number counts its element's sites in the structure's order.", "The gradients are those of the magnetic state, whose order, uneven filling of the orbitals or slight distortion can give a site a gradient or an asymmetry that the structure's symmetry forbids. Where it makes a site's atoms differ, the largest is given. An NQR line leaves out the hyperfine field of that order, which would split it.", "The remaining notes are on the crystal's structure and ground state.", "r²SCAN+U can choose the wrong magnetic order, or give one to a crystal that really has none.", "With a U, an order of the d orbitals can distort a crystal far more than it really does."], "caution": "The crystal's structure or ground state is in some doubt; see the notes after the results.", "values": {"sites": {"Sr": {"Vzz_1e21_V_per_m2": -1.87, "asymmetry": 0.6, "isotope": "87Sr", "quadrupole_coupling_size_MHz": 13.8, "highest_NQR_line_MHz": 2.23}, "Cu": {"Vzz_1e21_V_per_m2": 27.3, "asymmetry": 0.0, "Vzz_axis": "along c (towards a neighbouring O)", "isotope": "63Cu", "quadrupole_coupling_size_MHz": 145, "highest_NQR_line_MHz": 72.5}, "Ru1": {"Vzz_1e21_V_per_m2": -2.73, "asymmetry": 0.0, "isotope": "101Ru", "quadrupole_coupling_size_MHz": 30.3, "highest_NQR_line_MHz": 9.09}, "Ru2": {"Vzz_1e21_V_per_m2": -14.6, "asymmetry": 0.17, "isotope": "101Ru", "quadrupole_coupling_size_MHz": 162, "highest_NQR_line_MHz": 48.3}, "O1": {"Vzz_1e21_V_per_m2": 9.98, "asymmetry": 0.0, "isotope": "17O", "quadrupole_coupling_size_MHz": 6.18, "highest_NQR_line_MHz": 1.85}, "O2": {"Vzz_1e21_V_per_m2": 7.25, "asymmetry": 0.0, "isotope": "17O", "quadrupole_coupling_size_MHz": 4.49, "highest_NQR_line_MHz": 1.35}, "O3": {"Vzz_1e21_V_per_m2": 7.39, "asymmetry": 0.16, "isotope": "17O", "quadrupole_coupling_size_MHz": 4.57, "highest_NQR_line_MHz": 1.36}, "O4": {"Vzz_1e21_V_per_m2": 12.2, "asymmetry": 0.09, "isotope": "17O", "quadrupole_coupling_size_MHz": 7.56, "highest_NQR_line_MHz": 2.26}}}, "structure": {"cell": {"a": 7.971, "c": 7.69}, "sites": [["Sr", "8f", 0.25, 0.25, 0.25], ["Cu", "2a", 0, 0, 0], ["Ru", "2b", 0, 0, 0.5], ["Ru", "4c", 0, 0.5, 0], ["O", "4d", 0, 0.5, 0.25], ["O", "4e", 0, 0, 0.2528], ["O", "8i", 0.2596, 0, 0], ["O", "8j", 0.247, 0.5, 0]], "relaxed_in": "r²SCAN+U (U = 3 eV on Cu)", "starting_structure": "a calculated one from the Alexandria database"}, "ground_state": {"method": "r²SCAN+U", "program": "dft", "energy_above_hull_meV_per_atom": 34, "magnetic_order": "antiferromagnetic"}, "notes_on_the_results": {"notes": ["By Löwdin's projections, Cu's d orbitals hold 9.18 electrons, and dxy + dx²−y² − (dxz + dyz)/2 − dz² is +0.70, with z along the axis of Vzz. These counts move charge from anions to cations, so they compare only between sites with like neighbours, and to about 0.03 electron. A positive imbalance makes Vzz more positive, but uneven p orbitals, which aren't counted, often outweigh it.", "At Sr, Ru1, Ru2, O1, O2, O3 and O4, a coarser mesh of k-points may change the gradient by up to a quarter, or by 0.04 × 10²¹ V/m² where it is small.", "The remaining notes are on the crystal's structure and ground state.", "The crystal's relaxation began in space group Im-3m with 20 atoms in the primitive cell, and didn't keep that symmetry.", "Against the structure on which the magnetic orders were first compared, the lowest one's relaxation strains the crystal by up to 1.5%.", "The electrons with a U may settle in several states, and this is the lowest that a search found in this cell.", "The crystal comes out as a metal with its U, which suits insulators: a U favours moments, and an order of charges or orbitals that would open a gap can be missed.", "The ground state leaves out spin–orbit coupling, which is strong on Ru, and can change or remove the moments, and with them the order and any gap."]}, "run_times": {"this_property": ["r²SCAN+U single point with electric field gradients, 2 runs (40 atoms, spin-polarised): 52 s (108 k-points) and 55 s (200 k-points) on 16 vCPUs (Intel Xeon).", "r²SCAN+U single point (40 atoms, 256 k-points, spin-polarised): 50 s on 16 vCPUs (AMD EPYC).", "Together these used 42 vCPU-minutes."]}}